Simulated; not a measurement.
{"formula": "Zn2P2S6", "space_group": "C2/m", "property": "point defect", "of": {"defect": "As on S's site", "site": ["S", "8j", 0.2474, 0.3345, 0.2474]}, "method": {"name": "HSE06 supercell at one k-point, with the atoms held where r²SCAN+rVV10 left them after a search in PBEsol, and corrected for its size", "program": "VASP 6.6.1, with our DFT code for the band gap and the permittivities, and pydefect 0.10.1 for the correction"}, "notes": ["Charges from +3 to −1 were calculated, in a supercell of 50 atoms whose images lie 10.2 Å apart. There, at one mean-value k-point, away from Γ, VASP relaxed 18 defect structures with PBEsol, and then, with r²SCAN+rVV10, the best at each charge that the defect held. A relaxation stops, often at its first step in the second functional, once it is predicted to gain under 4 meV more in the first or 8 meV in the second, and that gain is counted. One that runs out of steps may have up to 50 meV left. The size correction (after Kumagai and Oba) uses a static permittivity of 5.0 to 18.0 by axis. Of two sites it is on the one that is lowest at a charge of −1, by 0.03 eV in PBEsol. Its other charges were started only there, and on another site its levels may differ.", "VASP then ran HSE06 on six of the defect's structures and on the perfect cell, with the atoms held. Those are the states that were stable in r²SCAN or might become so, and the hybrid hasn't tested any other charge. The valence-band top is the perfect cell's highest level, moved by r²SCAN's step from its k-point to the true top, and the gap of 3.2 eV is HSE06's by our DFT code.", "The remaining notes are on the crystal's structure and ground state.", "The gap in r²SCAN+rVV10 is typically 20 to 30% too narrow, by our tests."], "caution": "Some of these results are doubtful; see the notes after them.", "values": {"host_band_gap_eV": 3.18, "stable_charges": [3, 1, 0, -1], "transition_levels": [{"charges": "+3/+1", "above_valence_band_eV": 0.69, "below_conduction_band_eV": 2.49}, {"charges": "+1/0", "above_valence_band_eV": 0.79, "below_conduction_band_eV": 2.39}, {"charges": "0/-1", "above_valence_band_eV": 1.2, "below_conduction_band_eV": 1.98}]}, "structure": {"cell": {"a": 5.946, "b": 10.297, "c": 6.758, "beta": 106.93}, "sites": [["Zn", "4g", 0, 0.1674, 0], ["P", "4i", 0.4434, 0, 0.8303], ["S", "4i", 0.2505, 0, 0.2462], ["S", "8j", 0.2474, 0.3345, 0.2474]], "relaxed_in": "r²SCAN+rVV10", "starting_structure": "a calculated one from the Materials Project"}, "ground_state": {"method": "r²SCAN+rVV10", "program": "our DFT code", "energy_above_hull_meV_per_atom": 0, "magnetic_order": "none"}, "notes_on_the_results": {"notes": ["As the Fermi level rises through the gap, the defect's charge goes from +3 to +1, then 0, then −1. (+3/+1) lies 0.69 eV above the valence-band top and 2.49 eV below the conduction-band bottom. It takes more than one electron at once (negative U), and there the charge +2 lies 0.16 eV higher. (+1/0) lies 0.79 eV above the valence-band top and 2.39 eV below the conduction-band bottom. (0/−1) lies 1.20 eV above the valence-band top and 1.98 eV below the conduction-band bottom.", "Counting from the valence-band top, the study from r²SCAN+rVV10's energies, in the same gap, has (+3/0) at 0.64 eV; (0/−1) at 1.23 eV.", "At a charge of −1, it has 1 P at 2.19 Å and 2 Zn at 2.46 Å, where S had 1 P at 2.03 Å and 2 Zn at 2.55 Å. At a charge of 0, with one unpaired electron and 54% of the atoms' spin on one As, it has 1 P at 2.25 Å and 2 Zn at 2.58 to 2.68 Å, where S had 1 P at 2.03 Å and 2 Zn at 2.55 Å, and lies 0.3 Å off the site. At a charge of +1, it has 1 P at 2.20 Å, 1 S at 2.45 Å and 1 Zn at 2.57 Å, where S had 1 P at 2.03 Å and 1 Zn at 2.55 Å, and lies 0.7 Å off the site. At a charge of +3, it has 2 S at 2.32 Å and 1 P at 2.36 Å, where S had 1 P at 2.03 Å, and lies 2.0 Å off the site.", "At a charge of +3 it has moved so far that it is really an interstitial beside a vacancy. Only the nearest neighbours are listed, so longer bonds may be left out.", "HSE06 often makes so wide a gap too narrow, by a few tenths of an eV or, in the widest, by over 2 eV, so levels may lie further from one edge or both than is given, and one just inside the true gap may be missed."], "on_the_method": {"known_error": "Only two deep acceptors' levels were checked, which were 0.06 and 0.13 eV deeper than measured."}}, "run_times": {"this_property": ["Our DFT code, r²SCAN single point, 2 runs (10 atoms): 4 s (48 k-points) and 12 s (192 k-points) on 4 vCPUs.", "Our DFT code, r²SCAN single point with band energies, 3 runs (10 atoms, 48 k-points): from 10 s (bands at 54 k-points) to 14 s (bands at 119 k-points) on 4 vCPUs, summing to 37 s.", "Our DFT code, HSE06 single point with band energies (10 atoms, 48 k-points, bands at 6 k-points): 75 s on 16 vCPUs (AMD EPYC).", "Our DFT code, r²SCAN single point with band energies (10 atoms, 100 k-points, bands at 4 k-points): 10 s on 4 vCPUs (AMD EPYC).", "Our DFT code, r²SCAN DFPT Γ-point phonons, permittivity and Born charges with their ground state (10 atoms, 84 k-points, further k-points of its own for the field's response): 5 s on one H100 GPU.", "pydefect, finite-size charge corrections, 39 runs: 2 to 5 s each on 4 vCPUs (AMD EPYC), summing to 2.4 min.", "Its runs, timed or not, include those on the perfect crystal, and the semilocal search for the defect's structures."]}}